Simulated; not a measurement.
{"formula": "ZnSnP2", "space_group": "I-42d", "property": "surface energy and band edges", "of": {"face": "(1 1 0)", "termination": "P, with ZnSn at 0.09 Å beneath it as cut"}, "method": {"name": "r²SCAN on a slab, with HSE06 for the band edges that are marked so", "program": "dft", "known_error": "In our tests on ten faces, ionisation energies were on average 0.4 eV off in HSE06 and 0.8 in r²SCAN, and up to 1.1 and 1.7 too low (MgO), and seven faces' affinities 0.3 and 0.4 eV off on average, and up to 0.9 and 1.2; the surface energy is untested."}, "notes": ["The band edges are the crystal's own, and leave out the face's states in the gap.", "The cut breaks 4.4 Sn–P (2.52 Å) and 4.4 Zn–P (2.38 Å) bonds per nm², for the two new faces together.", "The slab is bare and stoichiometric. A learned potential (PET-OMat) chose its cut and starting positions, from which r²SCAN relaxed it, with its middle held. A reconstruction may have been missed.", "The values leave out spin–orbit coupling.", "The remaining notes are on the crystal's structure and ground state.", "The gap in r²SCAN is typically 20 to 30% too narrow, by our tests."], "structure": {"cell": {"a": 5.651, "c": 11.324}, "sites": [["Zn", "4a", 0, 0, 0], ["Sn", "4b", 0, 0, 0.5], ["P", "8d", 0.2283, 0.25, 0.125]], "relaxed_in": "r²SCAN", "starting_structure": "a calculated one from the Materials Project", "slab": {"atoms": 40, "thickness_A": 20.0, "surface_cell": {"a": 6.93, "b": 6.93, "gamma": 109.6}}}, "values": {"surface_energy_J_per_m2": 0.83, "ionisation_energy_eV": 5.35, "electron_affinity_eV": 4.1, "ionisation_energy_hse06_eV": 5.59, "electron_affinity_hse06_eV": 3.91, "gap_at_face_eV": 0.84, "empty_surface_states_below_conduction_bottom_eV": 0.41, "tensile_surface_stress_averaged_over_directions_N_per_m": 0.5, "outer_atoms_move_out_from_slab_middle_A": {"P": 0.08}}, "measured": ["Measured on ZnSnP2 (chalcopyrite, I-42d): electron affinity 4.25 eV.", "Measured on ZnSnP2 (I-42d): ionisation energy 5.2 eV."], "ground_state": {"method": "r²SCAN", "program": "dft", "energy_above_hull_meV_per_atom": 0, "magnetic_order": "none"}, "run_times": {"this_property": ["The learned potential PET-OMat, screening and relaxations of candidate slabs, 4 runs (at most 128 atoms): from 37 s (1 face) to 5.4 min (13 faces) on 16 vCPUs (AMD EPYC), summing to 8.3 min.", "r²SCAN relaxation in a fixed cell, 9 runs (cell with vacuum): from 29 s (24 atoms, 9 k-points, 4 steps) to 27 min (64 atoms, 24 k-points, 8 steps) on 16 vCPUs, summing to 70 min.", "r²SCAN single point, 5 runs: from 16 s (8 atoms, 63 k-points) to 78 s (16 atoms, 90 k-points) on 4 vCPUs (Intel Xeon), summing to 4.3 min.", "r²SCAN single point, 18 runs: from 21 s (48 atoms, 6 k-points, cell with vacuum) to 17 min (64 atoms, 48 k-points, cell with vacuum) on 16 vCPUs, summing to 56 min.", "r²SCAN single point with band energies, 3 runs (cell with vacuum): from 73 s (40 atoms, 9 k-points, bands at 20 k-points) to 5.7 min (64 atoms, 15 k-points, bands at 17 k-points) on 16 vCPUs (AMD EPYC), summing to 11 min.", "r²SCAN single point with band energies (8 atoms, 75 k-points, bands at 1 k-point): 11 s on 4 vCPUs (Intel Xeon).", "HSE06 single point with band energies (8 atoms, 75 k-points, bands at 2 k-points): 34 s on 16 vCPUs (AMD EPYC).", "HSE06 single point, 4 runs (cell with vacuum): from 4.5 min (24 atoms, 4 k-points) to 31 min (48 atoms, 6 k-points) on 16 vCPUs, summing to 77 min.", "Together these used 60 vCPU-hours.", "These runs were for 5 cuts of its faces together."]}}